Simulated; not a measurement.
{"material": "amorphous SiO₂/largely crystalline HfO₂ with an oxide layer of 75% V and 25% Dy", "family": "dipole layers between amorphous silica and largely crystalline hafnia", "design": {"dopant": "V", "codopant": "Dy", "share": 25}, "added_cations_1e14_per_cm2": {"Dy": 1.81, "V": 5.44}, "method": "Learned potentials made this structure. NEP89 quenched the two films, and PET-MAD relaxed them, and then, with every mass set to 25 u, melted the middle of the stack at 5000 K, held it at 3200 K for 4.5 ps, cooled it to 1400 K in 9 ps and then to 100 K, and relaxed it. r²SCAN in our DFT code at 500 eV (PAW, Γ point, dipole correction) then relaxed it for up to 12 steps, towards 0.12 eV/Å. Atoms tagged 0 stayed where the potentials put them, and those tagged 2 moved as one body. The undoped stacks' and crystalline oxides' values were calculated beforehand in our DFT code, with the same PAW files. A threshold shift is the vacuum step of a blank, which is the same stack with a layer of HfO₂, less this stack's. The learned potential is poor for open 4f shells, so it melted Y in place of Dy, and only the DFT relaxation tells the two apart. There Dy is trivalent, with its 4f electrons held in the core, so their levels are left out of the gap.", "check_against_measurements": "This method missed its check: for six elements, differences between mean shifts were 0.32 V off, where 0.25 was allowed and predicting no change gives 0.44. That supports a large change's direction, and not its size. The other quantities are unchecked. Measured with Dy alone, in other stacks: about −0.25 V from a 1 nm cap, of which an unknown share reached the interface (Van Elshocht et al., Journal of Vacuum Science and Technology B 27, 209, 2009). No measured shift was compared for V.", "limits": "There is no silicon channel, gate metal or fixed charge, and the layer was put at the interface by hand. The potentials have no explicit long-range electrostatics. PET-MAD's energies favour large dipoles more than r²SCAN's do, so it probably exaggerates differences between layers. The slab's free faces can set its gap. The melt's height is fixed by an assumed volume for each oxide, which the added thickness mostly repeats.", "note": "This is one small glass. Its step scatters from glass to glass by 0.6 to 1.2 V, depending on the layer, so only the mean of many is a prediction. A state's shares are as our DFT code divides it among the atoms, and another division would give other shares.", "caution": "Some of these results are doubtful; see the notes after them.", "zero_of_the_shifts": "The blank only adds HfO₂ to HfO₂, which should shift nothing, yet its vacuum step lies 0.26 ± 0.05 V from that of the stack with no layer, for an unknown cause. So the zero of these shifts is unsure by about that much, and those from the blank were mostly more negative than the measured ones. This layer's mean shift is negative from the blank and positive from the stack with no layer, so the calculation doesn't show which way it moves a threshold.", "threshold_shift_of_all_cells_V": {"mean": -0.246, "standard_error": 0.07, "cells": 124, "mean_from_the_stack_with_no_layer": 0.017}, "r2SCAN": {"vacuum_step_hafnia_less_silica_eV": -1.465, "slab_gap_eV": 1.638, "highest_filled_state_shares": {"Si": 0.0, "O": 0.94, "Hf": 0.06, "V": 0.0, "Dy": 0.0}, "lowest_empty_state_shares": {"Si": 0.01, "O": 0.26, "Hf": 0.01, "V": 0.72, "Dy": 0.0}, "threshold_shift_V": -0.556, "largest_force_left_eV_per_angstrom": 0.072, "dopants": {"Dy": {"effective_coordination_number": 4.66, "oxygen_bond_angstrom": 2.23, "share_of_its_oxygens_on_Si": 0.3, "share_of_its_oxygens_on_Hf": 0.3}, "V": {"effective_coordination_number": 4.06, "oxygen_bond_angstrom": 1.736, "share_of_its_oxygens_on_Si": 0.08, "share_of_its_oxygens_on_Hf": 0.67}}, "Si_O_Si_bridges": 46, "oxygens_on_one_Si": 4, "O_O_bonds": 0}, "structure_from_the_learned_potentials": {"cell_angstrom": [10.5, 10.5, 30.0], "elements": "Si O O Si O O Si O O O O O O O O O O O Si Si O Si O O O O Si Si O O Si O O Si Si O Si O Si Si O O O O Si Si O O O O O O O Si Si O O O Si Si Si O O Si O O O Si O O O Si O Hf Hf O Hf O O O Hf O O Hf O O O O O O Hf Hf Hf O O O O Hf O Hf Hf O O Hf Hf O O Hf O Hf Hf O Hf O Hf O Hf O O O O O Hf O O Hf O O O Hf O O O O O O O O O O O Hf O Hf O V O O O V O V O O Dy O V V O O Dy O O O O V O O O O", "tags": "11011001011100100110111101100100010001010000011110010010001101101000101011122212211221222112121122221112122112222112111122112212112121122122111211111111111111111111111111", "positions_angstrom": [[4.117, 9.905, 11.606], [3.567, 6.799, 9.838], [6.627, 9.704, 5.534], [9.462, 1.954, 12.11], [7.81, 6.37, 12.339], [6.718, 4.893, 7.728], [4.509, 2.993, 8.441], [5.893, 2.908, 9.279], [7.6, 8.615, 7.826], [0.049, 0.712, 12.191], [5.286, 5.97, 11.632], [7.064, 9.912, 10.248], [5.556, 5.339, 5.391], [1.045, 4.351, 6.052], [4.126, 9.824, 9.994], [8.348, 3.036, 8.392], [1.243, 9.675, 5.665], [7.376, 4.782, 10.31], [1.106, 5.987, 11.347], [0.204, 8.68, 6.442], [4.228, 8.336, 12.022], [7.063, 0.038, 11.752], [2.74, 0.078, 12.12], [0.783, 7.156, 10.259], [4.457, 6.346, 7.511], [7.936, 1.428, 11.77], [3.917, 6.85, 11.425], [7.862, 9.688, 6.611], [9.864, 2.401, 6.355], [1.259, 4.581, 10.563], [4.021, 10.445, 8.551], [7.293, 3.114, 5.943], [2.915, 6.08, 5.418], [0.804, 3.113, 10.034], [3.371, 5.82, 8.574], [4.822, 3.277, 6.862], [7.117, 3.914, 8.972], [7.407, 9.777, 13.103], [1.555, 5.878, 6.307], [6.82, 6.105, 11.08], [3.652, 4.265, 8.991], [3.831, 10.454, 5.431], [1.917, 5.953, 7.889], [3.85, 1.557, 8.64], [6.113, 4.17, 6.39], [1.389, 0.486, 11.313], [6.851, 7.32, 10.015], [10.416, 5.873, 12.471], [5.403, 0.336, 12.068], [1.891, 1.73, 6.284], [5.171, 9.845, 7.569], [1.74, 1.876, 10.535], [8.015, 0.734, 7.1], [0.844, 2.901, 6.788], [9.104, 6.365, 13.282], [9.223, 9.119, 5.933], [2.683, 10.059, 7.716], [0.941, 3.118, 8.402], [0.244, 8.563, 9.635], [7.657, 8.61, 9.469], [2.395, 0.167, 6.229], [2.534, 6.287, 12.102], [9.458, 7.785, 13.996], [8.362, 2.306, 6.921], [1.076, 9.754, 10.317], [4.749, 7.971, 5.512], [0.517, 7.113, 6.05], [4.431, 6.442, 5.897], [9.176, 8.53, 10.005], [0.293, 8.938, 8.049], [9.876, 2.831, 10.774], [5.069, 9.499, 5.97], [7.698, 7.348, 20.682], [6.32, 2.515, 17.041], [1.131, 9.089, 20.389], [3.719, 9.075, 22.79], [4.836, 7.326, 23.078], [6.202, 0.324, 24.551], [7.552, 8.563, 18.496], [3.718, 5.58, 22.79], [4.834, 0.325, 23.076], [2.723, 6.088, 17.71], [9.587, 2.715, 13.52], [7.5, 9.069, 24.179], [3.719, 2.077, 22.788], [10.428, 8.781, 18.873], [8.97, 5.572, 22.79], [6.246, 2.069, 22.592], [8.644, 0.319, 24.601], [0.045, 3.815, 20.927], [9.153, 7.32, 19.132], [2.251, 9.074, 24.183], [1.094, 5.69, 20.559], [3.395, 3.827, 24.602], [1.278, 7.325, 15.586], [1.112, 4.515, 15.915], [8.644, 3.818, 24.6], [4.834, 3.828, 23.076], [8.649, 7.321, 24.607], [7.496, 2.069, 24.177], [3.805, 0.296, 19.257], [3.931, 10.339, 14.756], [9.233, 7.015, 16.83], [2.249, 2.076, 24.178], [3.836, 7.448, 19.27], [0.953, 3.826, 24.552], [8.971, 9.069, 22.789], [9.168, 3.877, 19.168], [6.613, 4.479, 16.362], [10.088, 7.321, 23.081], [10.084, 3.821, 23.077], [1.0, 9.064, 22.599], [7.499, 5.57, 24.179], [10.298, 7.297, 20.969], [6.603, 9.144, 20.523], [3.4, 7.328, 24.609], [0.918, 1.861, 20.437], [7.647, 0.291, 20.474], [4.433, 3.805, 17.707], [2.911, 2.337, 19.541], [6.247, 9.067, 22.595], [6.207, 7.321, 24.552], [6.668, 1.974, 20.373], [2.847, 4.819, 19.943], [6.203, 3.824, 24.55], [2.248, 5.576, 24.182], [2.278, 0.32, 20.601], [0.996, 2.069, 22.594], [7.742, 3.867, 20.731], [4.957, 5.689, 16.875], [6.247, 5.571, 22.594], [2.306, 7.296, 20.604], [0.997, 5.57, 22.596], [5.139, 3.717, 20.721], [10.498, 2.401, 18.764], [3.395, 0.327, 24.601], [8.968, 2.068, 22.786], [3.258, 0.631, 17.317], [0.957, 7.32, 24.557], [0.953, 0.326, 24.552], [10.339, 0.288, 20.969], [6.617, 5.632, 20.43], [5.089, 7.363, 20.939], [10.085, 0.32, 23.077], [4.55, 7.686, 17.208], [10.151, 8.004, 15.614], [4.843, 2.06, 15.601], [8.674, 5.478, 14.656], [10.172, 9.554, 15.912], [3.94, 3.679, 19.386], [10.409, 5.618, 18.98], [2.105, 5.838, 16.128], [7.514, 1.68, 15.769], [5.408, 1.624, 18.756], [10.347, 2.635, 15.489], [5.233, 9.139, 18.981], [6.214, 8.423, 17.363], [3.336, 1.089, 15.689], [6.713, 6.863, 16.521], [6.337, 9.656, 16.315], [6.171, 0.402, 14.525], [9.13, 4.206, 16.902], [1.802, 1.742, 15.229], [7.65, 2.622, 18.586], [2.702, 9.077, 18.97], [8.178, 5.47, 16.334], [5.239, 5.846, 18.93], [5.092, 0.31, 20.958], [7.888, 5.582, 18.748], [3.602, 5.575, 15.341]]}, "structure_after_r2SCAN": {"cell_angstrom": [10.5, 10.5, 30.0], "elements": "Si O O Si O O Si O O O O O O O O O O O Si Si O Si O O O O Si Si O O Si O O Si Si O Si O Si Si O O O O Si Si O O O O O O O Si Si O O O Si Si Si O O Si O O O Si O O O Si O Hf Hf O Hf O O O Hf O O Hf O O O O O O Hf Hf Hf O O O O Hf O Hf Hf O O Hf Hf O O Hf O Hf Hf O Hf O Hf O Hf O O O O O Hf O O Hf O O O Hf O O O O O O O O O O O Hf O Hf O V O O O V O V O O Dy O V V O O Dy O O O O V O O O O", "tags": "11011001011100100110111101100100010001010000011110010010001101101000101011122212211221222112121122221112122112222112111122112212112121122122111211111111111111111111111111", "positions_angstrom": [[4.109, 9.902, 11.589], [3.557, 6.803, 9.832], [6.627, 9.704, 5.534], [9.457, 1.965, 12.072], [7.798, 6.393, 12.294], [6.718, 4.893, 7.728], [4.509, 2.993, 8.441], [5.891, 2.915, 9.285], [7.6, 8.615, 7.826], [0.029, 0.71, 12.133], [5.275, 5.972, 11.615], [7.055, 10.036, 10.035], [5.556, 5.339, 5.391], [1.045, 4.351, 6.052], [4.101, 9.801, 9.981], [8.348, 3.036, 8.392], [1.243, 9.675, 5.665], [7.369, 4.825, 10.281], [1.115, 5.998, 11.304], [0.204, 8.68, 6.442], [4.225, 8.335, 12.006], [7.077, 0.08, 11.558], [2.734, 0.09, 12.087], [0.774, 7.18, 10.243], [4.457, 6.346, 7.511], [7.923, 1.473, 11.707], [3.909, 6.853, 11.414], [7.862, 9.688, 6.611], [9.864, 2.401, 6.355], [1.297, 4.605, 10.513], [4.021, 10.445, 8.551], [7.293, 3.114, 5.943], [2.915, 6.08, 5.418], [0.82, 3.135, 10.025], [3.371, 5.82, 8.574], [4.822, 3.277, 6.862], [7.117, 3.914, 8.972], [7.481, 9.635, 12.764], [1.555, 5.878, 6.307], [6.799, 6.139, 11.05], [3.652, 4.265, 8.991], [3.831, 10.454, 5.431], [1.917, 5.953, 7.889], [3.85, 1.557, 8.64], [6.113, 4.17, 6.39], [1.386, 0.503, 11.282], [6.81, 7.393, 10.032], [10.413, 5.825, 12.392], [5.426, 0.33, 11.972], [1.891, 1.73, 6.284], [5.171, 9.845, 7.569], [1.752, 1.905, 10.541], [8.015, 0.734, 7.1], [0.844, 2.901, 6.788], [9.105, 6.302, 13.199], [9.223, 9.119, 5.933], [2.683, 10.059, 7.716], [0.941, 3.118, 8.402], [0.226, 8.584, 9.632], [7.649, 8.643, 9.445], [2.395, 0.167, 6.229], [2.524, 6.303, 12.09], [9.478, 7.708, 13.94], [8.362, 2.306, 6.921], [1.07, 9.778, 10.286], [4.749, 7.971, 5.512], [0.517, 7.113, 6.05], [4.431, 6.442, 5.897], [9.158, 8.564, 10.012], [0.293, 8.938, 8.049], [9.89, 2.87, 10.764], [5.069, 9.499, 5.97], [7.81, 6.96, 20.336], [6.426, 2.225, 16.721], [1.243, 8.726, 20.023], [3.834, 8.706, 22.411], [4.952, 6.958, 22.699], [6.316, -0.045, 24.172], [7.637, 8.211, 18.189], [3.833, 5.211, 22.411], [4.949, -0.044, 22.697], [2.815, 5.784, 17.386], [9.603, 2.665, 13.502], [7.615, 8.7, 23.8], [3.834, 1.709, 22.409], [10.545, 8.423, 18.498], [9.084, 5.204, 22.411], [6.361, 1.701, 22.213], [8.759, -0.05, 24.222], [0.145, 3.434, 20.538], [9.272, 6.975, 18.788], [2.366, 8.705, 23.804], [1.211, 5.315, 20.187], [3.51, 3.458, 24.223], [1.379, 7.064, 15.319], [1.2, 4.201, 15.672], [8.759, 3.449, 24.221], [4.949, 3.459, 22.697], [8.764, 6.952, 24.228], [7.612, 1.7, 23.798], [3.898, -0.052, 18.915], [4.047, 10.007, 14.43], [9.353, 6.741, 16.592], [2.364, 1.707, 23.799], [3.932, 7.084, 18.912], [1.068, 3.457, 24.173], [9.086, 8.7, 22.41], [9.277, 3.521, 18.799], [6.699, 4.166, 16.046], [10.203, 6.952, 22.703], [10.199, 3.452, 22.698], [1.115, 8.695, 22.22], [7.614, 5.201, 23.8], [10.421, 6.932, 20.598], [6.717, 8.786, 20.152], [3.516, 6.959, 24.23], [1.005, 1.495, 20.045], [7.741, -0.055, 20.108], [4.484, 3.506, 17.344], [2.96, 1.983, 19.156], [6.362, 8.698, 22.216], [6.322, 6.952, 24.173], [6.76, 1.626, 20.026], [2.965, 4.46, 19.552], [6.318, 3.455, 24.171], [2.364, 5.207, 23.803], [2.378, -0.03, 20.252], [1.111, 1.7, 22.215], [7.848, 3.558, 20.358], [5.044, 5.385, 16.493], [6.362, 5.202, 22.215], [2.412, 6.919, 20.235], [1.112, 5.201, 22.217], [5.232, 3.37, 20.36], [10.6, 2.047, 18.331], [3.51, -0.042, 24.222], [9.083, 1.7, 22.407], [3.337, 0.25, 16.984], [1.072, 6.952, 24.178], [1.068, -0.043, 24.173], [10.442, -0.076, 20.576], [6.706, 5.29, 20.063], [5.201, 7.001, 20.567], [10.2, -0.049, 22.698], [4.635, 7.379, 16.843], [10.299, 7.832, 15.491], [4.925, 1.729, 15.34], [8.699, 5.329, 14.487], [10.388, 9.379, 15.814], [4.04, 3.29, 19.007], [10.503, 5.255, 18.629], [2.174, 5.542, 15.813], [7.614, 1.347, 15.504], [5.445, 1.367, 18.431], [10.463, 2.264, 15.392], [5.332, 8.804, 18.622], [6.301, 8.084, 17.04], [3.435, 0.749, 15.374], [6.81, 6.564, 16.186], [6.479, 9.32, 16.012], [6.272, 0.101, 14.288], [9.23, 3.86, 16.587], [1.93, 1.439, 14.927], [7.75, 2.254, 18.262], [2.812, 8.722, 18.632], [8.256, 5.184, 16.167], [5.362, 5.525, 18.538], [5.208, -0.048, 20.584], [7.987, 5.242, 18.297], [3.66, 5.261, 15.0]]}, "notes_on_the_results": {"known_limit": "Where our DFT code holds a lanthanide's 4f shell in the core, it uses pslibrary's PAW files with an added f projector. That projector was set by agreement with VASP, so a repeat in VASP isn't wholly independent. "}, "run_times": ["melt and quench of 2 cells with the learned potential PET-MAD, 64 runs (170 atoms): 2,067 to 5,485 s each on 4 vCPUs (AMD EPYC, Intel Xeon).", "r²SCAN relaxation in our DFT code, 127 runs (170 atoms): 118 to 1,572 s each on 16 vCPUs (AMD EPYC, Intel Xeon).", "HSE06 single point in our DFT code, 4 runs (170 atoms): 917 to 1,765 s each on 16 vCPUs (AMD EPYC, Intel Xeon)."]}